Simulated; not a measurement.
{"material": "amorphous Ta₅₁Zr₄₉ oxide", "family": "amorphous high-κ oxides", "design": {"base": "Zr", "second": "Ta", "second_percent": 51, "third": null, "third_percent": 0, "fourth": null, "fourth_percent": 0, "nitrogen": 0}, "nominal_atomic_percent": {"O": 69.28, "Ta": 15.67, "Zr": 15.05}, "method": "One cell of this glass, which learned potentials quenched from the melt and DFT then relaxed. One cell's values scatter about the glass's. Springs kept the hot anions from pairing. So fast a quench leaves more disorder than a real glass has, and the composition may really crystallise or unmix. VASP then calculated the cells in r²SCAN+rVV10 at one k-point, without spin. A cell counts as relaxed if no force is over 0.15 eV/Å. A learned potential proposes how the ions follow a strain or a field, and directions in which it slides are pinned. That can leave one cell's modulus a fifth too high. The moduli are Voigt's averages, an upper bound. Neighbours are counted within 1.32 times the cation's usual distance to its three nearest anions, and their means are over the cations. The mean bond length averages each kind of bond's median. The formation energy is from the elements' crystals and molecules, whose runs had their own cutoff and k-meshes, with no correction. The electrons' responses are plain r²SCAN's. The spectrum is of independent electrons on a finer mesh, with the empty bands raised by HSE06's shift. Tauc's line is fitted where α is 30,000 to 200,000 per cm, and no gap is given where it ends well below the cells' lowest transitions. The index is at 633 nm, from ε∞ in a finite field, with that spectrum's dispersion.", "check_against_measurements": {"summary": "Against measurements on dense films and bulk glasses of oxides and oxynitrides, this method's mean error, and its root-mean-square error in a change, were: density 1% low and 5% (45 cases); Young's modulus 18% low and 21% (29 cases); index 1% high and 3% (34 cases); dielectric constant κ 3% low and 37% (76 cases); Tauc gap 13% low and 23% (31 cases, and 1 with no value). Over amorphous materials of all sorts, they were 1% high and 2% for 50 bond lengths, and 1% high and 13% for 53 coordination numbers. No formation energy or thermal conductivity was compared.", "properties": {"density": {"bar": "met", "least_change_taken_as_resolved": "12%"}, "Young's modulus": {"bar": "missed, with an error in a change of 21% (23% among films), against a bar of 11% and 64% for predicting no change", "least_change_taken_as_resolved": "26%"}, "refractive index": {"bar": "missed, with an error in a change of 4.1% among films, against a bar of 3.5% and 19% for predicting no change", "least_change_taken_as_resolved": "7%"}, "dielectric constant κ": {"bar": "missed, with an error in a change of 37% (45% among films), against a bar of 15% and 90% for predicting no change", "least_change_taken_as_resolved": "57%"}, "Tauc gap": {"bar": "missed, with an error in a change of 23%, against a bar of 9% and 39% for predicting no change", "least_change_taken_as_resolved": "26%"}, "mean bond length": {"bar": "missed, with an error in a change of 2.7% among films, against a bar of 2% and 22% for predicting no change", "least_change_taken_as_resolved": "4%"}, "mean coordination number": {"bar": "missed, with an error in a change of 13% (15% among films), against a bar of 10% and 69% for predicting no change", "least_change_taken_as_resolved": "17%"}}}, "known_limit": "In the comparison with measurements, five of nine films with much La or Zr had a calculated κ of 1.6 to 1.8 times the measured one, though two of LaLuO₃ had a third too little. So a rise in κ that comes from adding either may not be real.", "atoms_in_the_cell": {"O": 70, "Ta": 16, "Zr": 15}, "density_g_per_cm3": 6.887, "youngs_modulus_gpa": 110.338, "mean_coordination": 6.226, "mean_bond_length_angstrom": 2.049, "formation_energy_ev_per_atom": -3.318, "static_dielectric_constant": 21.119, "refractive_index": 2.162, "tauc_gap_ev": 4.79, "bulk_modulus_gpa": 105.87, "shear_modulus_gpa": 41.596, "electronic_dielectric_constant": 4.498, "hse06_gap_between_levels_at_gamma_ev": 4.654, "failures": [], "structure_from_the_learned_potential": {"cubic_cell_side_angstrom": 10.973, "positions_angstrom": {"O": [[9.957, 1.606, 3.898], [9.332, 3.077, 6.694], [4.349, 2.089, 6.601], [2.248, 10.195, 0.906], [5.362, 5.045, 0.694], [3.767, 4.572, 8.664], [8.354, 9.59, 5.582], [4.464, 8.091, 1.053], [5.487, 2.585, 1.232], [10.899, 3.359, 0.055], [0.043, 7.874, 5.585], [7.09, 9.406, 9.348], [1.872, 8.244, 2.622], [4.4, 1.689, 4.183], [4.693, 9.665, 9.773], [1.768, 4.008, 2.292], [7.658, 0.834, 4.807], [7.519, 1.486, 8.264], [6.6, 2.976, 3.676], [3.565, 6.103, 2.761], [5.126, 4.92, 6.159], [0.813, 4.764, 5.844], [8.372, 3.086, 0.808], [2.173, 6.827, 0.121], [7.175, 0.616, 10.677], [9.744, 10.755, 1.919], [6.912, 3.058, 6.195], [6.198, 3.899, 9.088], [1.652, 0.632, 5.905], [5.374, 7.875, 3.704], [10.007, 0.625, 10.574], [2.629, 7.051, 7.988], [2.413, 10.911, 3.572], [0.613, 6.061, 3.506], [0.934, 2.321, 8.03], [10.852, 5.739, 0.899], [5.521, 7.32, 6.165], [6.291, 5.633, 3.271], [3.23, 9.225, 5.625], [2.952, 4.484, 0.046], [7.608, 0.791, 2.364], [0.9, 1.333, 1.821], [10.94, 8.746, 0.655], [5.599, 10.396, 6.701], [1.222, 10.94, 9.802], [7.525, 9.309, 3.286], [9.691, 7.518, 2.786], [4.558, 10.902, 1.406], [4.064, 4.268, 4.196], [2.901, 2.014, 10.916], [8.193, 5.503, 1.331], [1.518, 2.675, 4.377], [4.876, 1.388, 9.575], [7.43, 5.288, 7.429], [0.831, 5.12, 9.003], [4.559, 6.734, 9.819], [2.971, 6.443, 5.174], [6.781, 7.043, 8.924], [9.818, 5.859, 6.977], [9.112, 4.487, 4.075], [3.03, 0.136, 8.038], [5.041, 10.321, 4.028], [9.139, 8.384, 7.727], [10.575, 10.321, 4.604], [9.172, 3.922, 9.151], [7.01, 7.953, 0.801], [8.069, 7.071, 4.724], [9.286, 6.34, 9.905], [10.227, 0.188, 7.263], [0.93, 9.375, 7.392]], "Ta": [[0.916, 0.994, 4.102], [10.107, 9.47, 6.445], [0.332, 10.58, 0.644], [9.491, 4.764, 0.078], [8.541, 1.132, 0.689], [1.505, 2.931, 0.895], [8.766, 10.709, 3.802], [8.623, 6.661, 8.218], [1.144, 0.452, 7.867], [4.807, 6.233, 4.602], [5.931, 8.23, 10.294], [3.863, 6.292, 0.978], [0.395, 7.294, 1.92], [2.47, 5.838, 9.401], [7.748, 3.283, 7.993], [5.18, 3.097, 5.316]], "Zr": [[3.323, 0.071, 10.253], [5.454, 5.706, 8.034], [6.302, 9.042, 5.222], [5.599, 1.03, 2.676], [7.567, 7.306, 2.709], [9.881, 6.214, 4.791], [0.011, 4.022, 7.486], [2.012, 4.718, 4.189], [6.721, 4.128, 1.955], [3.53, 9.481, 2.525], [1.994, 7.939, 6.304], [4.609, 3.265, 10.387], [3.794, 0.21, 5.693], [8.522, 2.768, 4.814], [6.165, 0.036, 8.684]]}}, "structure_relaxed_by_dft": {"cubic_cell_side_angstrom": 10.908, "positions_angstrom": {"O": [[9.877, 1.604, 3.867], [9.296, 3.054, 6.647], [4.287, 2.088, 6.588], [2.258, 10.076, 0.94], [5.354, 5.012, 0.627], [3.754, 4.575, 8.601], [8.29, 9.569, 5.547], [4.516, 8.021, 1.058], [5.468, 2.56, 1.217], [10.789, 3.329, 10.896], [10.881, 7.839, 5.531], [7.067, 9.263, 9.098], [1.851, 8.187, 2.705], [4.335, 1.684, 4.141], [4.724, 9.602, 9.717], [1.698, 3.979, 2.266], [7.534, 0.845, 4.751], [7.548, 1.509, 8.33], [6.532, 2.995, 3.664], [3.497, 6.059, 2.724], [5.111, 4.884, 6.084], [1.108, 4.618, 5.994], [8.277, 3.096, 0.654], [2.19, 6.828, 0.096], [7.128, 0.435, 10.652], [9.681, 10.675, 1.898], [6.846, 2.967, 6.179], [6.147, 3.88, 8.981], [1.615, 0.646, 5.893], [5.243, 7.88, 3.68], [9.972, 0.577, 10.48], [2.62, 7.043, 7.897], [2.414, 10.83, 3.566], [0.524, 6.011, 3.608], [0.942, 2.269, 8.123], [10.854, 5.669, 1.004], [5.447, 7.281, 6.167], [6.198, 5.649, 3.173], [3.199, 9.163, 5.547], [2.918, 4.465, 0.04], [7.637, 0.919, 2.349], [0.887, 1.314, 1.794], [10.876, 8.64, 0.697], [5.576, 10.356, 6.656], [1.256, 10.792, 9.766], [7.423, 9.321, 3.227], [9.568, 7.493, 2.821], [4.555, 10.808, 1.428], [4.019, 4.24, 4.139], [2.885, 1.989, 10.848], [8.144, 5.513, 1.333], [1.49, 2.645, 4.306], [4.873, 1.365, 9.526], [7.384, 5.274, 7.27], [0.796, 5.133, 8.985], [4.55, 6.74, 9.721], [2.946, 6.411, 5.117], [6.858, 6.834, 9.003], [9.829, 5.774, 6.853], [8.957, 4.506, 4.027], [3.035, 0.093, 7.981], [5.025, 10.285, 4.03], [9.08, 8.196, 7.66], [10.504, 10.269, 4.6], [9.066, 4.21, 9.012], [7.07, 8.03, 0.76], [7.85, 7.124, 4.705], [9.378, 6.46, 9.968], [10.141, 0.172, 7.29], [0.919, 9.295, 7.344]], "Ta": [[0.905, 0.954, 4.061], [10.003, 9.388, 6.454], [0.359, 10.478, 0.651], [9.46, 4.82, 0.087], [8.498, 1.122, 0.625], [1.472, 2.928, 0.846], [8.708, 10.669, 3.767], [8.667, 6.459, 8.233], [1.141, 0.414, 7.847], [4.756, 6.192, 4.551], [5.957, 8.168, 10.196], [3.859, 6.244, 0.948], [0.374, 7.247, 2.005], [2.456, 5.842, 9.314], [7.683, 3.292, 7.913], [5.114, 3.068, 5.276]], "Zr": [[3.341, 0.039, 10.238], [5.43, 5.741, 7.928], [6.269, 8.978, 5.211], [5.606, 1.011, 2.69], [7.461, 7.317, 2.633], [9.656, 6.245, 4.774], [0.069, 3.958, 7.473], [1.979, 4.671, 4.173], [6.693, 4.1, 1.915], [3.571, 9.373, 2.585], [1.943, 7.879, 6.208], [4.579, 3.238, 10.294], [3.75, 0.21, 5.683], [8.451, 2.753, 4.778], [6.167, 0.032, 8.608]]}}, "run_times": ["melt and quench on the learned potential PET-MAD-S 1.6 (with VASP's single points, to correct its pressure), 6 runs (101 to 104 atoms): 6,889 to 23,918 s each on 4 vCPUs (AMD EPYC).", "r²SCAN+rVV10 relaxation in VASP, 6 runs (101 to 104 atoms): 391 to 1,819 s each on 16 vCPUs (AMD EPYC, Intel Xeon).", "r²SCAN response to a field in VASP, 4 runs (101 to 104 atoms): 2,574 to 5,003 s each on 16 vCPUs (AMD EPYC).", "r²SCAN+rVV10 force constants in VASP, 4 runs (101 to 104 atoms): 647 to 906 s each on 16 vCPUs (AMD EPYC).", "r²SCAN+rVV10 elastic constants in VASP, 6 runs (101 to 104 atoms): 787 to 1,692 s each on 16 vCPUs (AMD EPYC, Intel Xeon).", "HSE06 levels in VASP, 4 runs (101 to 104 atoms): 177 to 299 s each on 16 vCPUs (AMD EPYC, Intel Xeon).", "r²SCAN optical spectrum in VASP, 4 runs (101 to 104 atoms): 680 to 1,170 s each on 16 vCPUs (AMD EPYC)."]}